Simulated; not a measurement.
{"formula": "Cs3Tl2I3Br2", "space_group": "I4/mmm", "property": "relaxed structure and formation energy", "method": {"name": "r²SCAN+rVV10", "program": "our DFT code"}, "notes": ["A learned potential took the relaxation's first steps, and DFT finished it. No distortion of lower symmetry was looked for, except any that an order of spins or orbitals brings, so the crystal may be unstable against one.", "The values with spin–orbit coupling rest on a further run, with no atom moved. All the others leave it out. In our tests on six compounds, our DFT code and VASP differed by 0.01 eV per atom on average in the coupling's effect on the formation energy.", "The hull is built from a list of measured and predicted phases of these elements, in the same method. Most of those were relaxed by a learned potential and then loosely by DFT, which in a few left the potential's cell as it was.", "Without spin–orbit coupling, which lowers free atoms of Tl, Pb, Bi and Po, the cohesive energy is too high.", "A label such as Cs1 counts that element's sites, in the structure's order.", "The formation energy is relative to bcc Cs, hcp Tl, solid I₂ and solid Br₂.", "Our list of phases has no other structure of this formula, so none was compared.", "Without spin–orbit coupling, the gap in r²SCAN+rVV10 of a halide of Tl or Pb is typically about 10% too narrow.", "With spin–orbit coupling a gap in r²SCAN+rVV10 is usually too narrow, so it needn't be nearer the real one than the gap without."], "structure": {"cell": {"a": 5.514, "c": 35.495}, "sites": [["Cs", "2a", 0, 0, 0], ["Cs", "4e", 0, 0, 0.3896], ["Tl", "4e", 0, 0, 0.2087], ["I", "2b", 0, 0, 0.5], ["I", "4e", 0, 0, 0.1053], ["Br", "4d", 0, 0.5, 0.25]], "relaxed_in": "r²SCAN+rVV10", "before_relaxation": {"source": "a calculated one from the Alexandria database", "space_group": "I4/mmm", "cell": {"a": 5.65, "c": 36.37}, "sites": [["Cs", "2a", 0, 0, 0], ["Cs", "4e", 0, 0, 0.3923], ["Tl", "4e", 0, 0, 0.2103], ["I", "2b", 0, 0, 0.5], ["I", "4e", 0, 0, 0.1056], ["Br", "4d", 0, 0.5, 0.25]]}}, "values": {"formation_energy_eV_per_atom": -1.334, "energy_above_hull_meV_per_atom": 140, "cohesive_energy_eV_per_atom": 2.77, "band_gap_eV": 3.22, "gap_is_direct": false, "least_direct_gap_eV": 3.53, "density_g_per_cm3": 4.15, "volume_Å3_per_atom": 53.96, "magnetic_order": "none", "formation_energy_with_spin_orbit_eV_per_atom": -1.296, "band_gap_with_spin_orbit_eV": 3.06, "least_direct_gap_with_spin_orbit_eV": 3.37, "dimensions_of_bonding": 3, "is_polar": false, "nearest_neighbours_Å": {"Tl–Br": 3.12, "Tl–I": 3.67, "Cs–I": 3.74}, "neighbours": {"Cs1": "6 I (2 at 3.74 and 4 at 3.90 Å) [CsI₆ octahedron]", "Cs2": "5 I (4 at 3.90 and 1 at 3.92 Å) [CsI₅ square pyramid]", "Tl": "4 Br at 3.12 Å and 1 I at 3.67 Å [distorted TlBr₄I square pyramid]", "I1": "6 Cs (4 at 3.90 and 2 at 3.92 Å)", "I2": "1 Tl at 3.67 Å and 5 Cs (1 at 3.74 and 4 at 3.90 Å)", "Br": "4 Tl at 3.12 Å"}, "lowest_mixture_of_other_formulas": [{"formula": "CsBr", "space_group": "Pm-3m", "share_of_atoms": 0.4, "formation_energy_eV_per_atom": -2.06, "structure_is_from": "the Materials Project"}, {"formula": "TlI", "space_group": "Cmcm", "share_of_atoms": 0.4, "formation_energy_eV_per_atom": -0.724, "structure_is_from": "the Materials Project"}, {"formula": "CsI", "space_group": "Pm-3m", "share_of_atoms": 0.2, "formation_energy_eV_per_atom": -1.802, "structure_is_from": "the Materials Project"}], "energy_above_that_mixture_meV_per_atom": 140}, "notes_on_the_results": {"notes": ["Through its 1 I and 4 Br, Tl shares edges with 4 Tl, and corners with 4 Tl (Tl–Br–Tl 124°). That count leaves out Cs.", "No moments survive from a start with parallel spins.", "The band gap is indirect, from a point near k = (0.4, 0, 0) to the zone-boundary point k = (0, 0, 1). The least direct gap lies at the zone-boundary point k = (0, 0, 1). Here k is in the reciprocal axes of the conventional cell."], "on_the_method": {"known_error": "On compounds with a large volume per atom in our tests, it missed measured formation enthalpies by 0.06 eV per atom and volumes by 1.7% on average. Its competing phases and elements may have used any of our builds. Put on one zero, their energies agreed within 0.13 meV per atom in nine of ten, but about one magnetic run in fifty ended in another state."}}, "run_times": {"relaxation_and_ground_state": ["The learned potential PET-MAD, first guess at the structure, which DFT may not use (10 atoms): 16 s on 4 vCPUs (AMD EPYC).", "Our DFT code, r²SCAN+rVV10 single point, 2 runs (10 atoms, 25 k-points): 4 s and 9 s (spin-polarised) on 4 vCPUs (AMD EPYC).", "Our DFT code, r²SCAN+rVV10 relaxation (10 atoms, 25 k-points, 7 steps): 15 s on 4 vCPUs (AMD EPYC).", "Our DFT code, r²SCAN+rVV10 relaxation (10 atoms, 100 k-points, 2 steps): 5 s on 16 vCPUs (AMD EPYC).", "Our DFT code, r²SCAN+rVV10 single point with band energies (10 atoms, 25 k-points, bands at 30 k-points): 5 s on 16 vCPUs (AMD EPYC).", "Our DFT code, r²SCAN+rVV10 single point with band energies (10 atoms, 25 k-points, bands at 23 k-points): 10 s on 4 vCPUs (AMD EPYC).", "Our DFT code, r²SCAN+rVV10+SOC single point with band energies, 2 runs (10 atoms, 25 k-points): 7 s (with a search for the band edges over many further k-points) and 8 s (bands at 10 k-points) on 16 vCPUs (AMD EPYC).", "Together these used 10 vCPU-minutes."]}}